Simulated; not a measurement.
{"formula": "Ho2ZnS4", "space_group": "Pnma", "property": "phonon spectrum", "method": {"name": "harmonic phonons by finite displacements in r²SCAN", "program": "Our DFT code for the forces and phonopy 4.13 for the interpolation, with our own scripts for the force constants and sums", "known_error": "In our tests of r²SCAN on insulators without moments, the highest optical frequency at Γ, without any longitudinal shift, was typically 1.3% from the measured one (91 crystals) and the entropy at 298 K 1.2% (62), with nine in ten within about 6 and 4%, but one soft polar mode was 30% too low."}, "notes": ["The force constants are from frozen waves at 8 distinct wavevectors, on a superlattice that is at least 12 Å across.", "The LO–TO splitting is from Born charges and ε∞ found by perturbation theory in our DFT code with r²SCAN.", "The sums over the modes are given whether or not the crystal survives to each temperature, and leave out anharmonicity and thermal expansion.", "The sums also lack the part of the 4f electrons that are held in the core.", "An instability between the calculated wavevectors could be missed, as could a weak one to a uniform strain.", "The Debye temperature is that of a Debye spectrum with the same mean frequency, and can lie far from the usual one, which rests on the sound waves.", "The dispersion's lines are in the reciprocal axes of the conventional cell, and run from Γ up to the wave that doubles the primitive cell. A point with * is interpolated, which is least sure for the lowest branches, and can make a real mode imaginary. At ζ = 0 the longitudinal modes have their shift for that direction.", "Wavevectors q are in the reciprocal axes of the conventional cell.", "Our tests of these vibrations against measurement had no crystal with a partly filled 4f shell in the core.", "The remaining notes are on the crystal's structure and ground state.", "Ho is calculated as trivalent, with its 4f electrons held in the core, so their moment and levels are left out. Its PAW file is pslibrary's, regenerated with an added f projector that was set by agreement with VASP.", "The gap in r²SCAN is usually too narrow, but the 4f levels that are left out, above all Pr's and Tb's, can really lie inside a wide gap, and make the real one narrower still."], "caution": "The crystal's structure or ground state is in some doubt; see the notes after the results.", "values": {"has_imaginary_modes": false, "highest_frequency_cm-1": 371, "optical_frequencies_at_gamma_cm-1": [39, 48, 51, 53, 56, 58, 64, 64, 70, 74, 75, 76, 78, 78, 78, 83, 87, 88, 97, 100, 101, 105, 111, 121, 126, 141, 142, 145, 146, 147, 153, 163, 176, 191, 192, 194, 198, 202, 205, 205, 208, 217, 217, 219, 219, 219, 219, 221, 221, 222, 223, 228, 228, 229, 232, 233, 234, 239, 240, 246, 247, 253, 256, 268, 270, 275, 288, 290, 292, 294, 301, 309, 313, 326, 326, 331, 337, 345, 346, 359, 369], "frequencies_at_zone_boundary_cm-1": {"q = (1/2, 0, 0)": [28, 28, 29, 29, 49, 49, 53, 53, 62, 62, 69, 69, 72, 72, 73, 73, 78, 78, 81, 81, 89, 89, 102, 102, 106, 106, 136, 136, 139, 139, 142, 142, 156, 156, 169, 169, 191, 191, 200, 200, 203, 203, 212, 212, 216, 216, 218, 218, 221, 221, 223, 223, 225, 225, 232, 232, 232, 232, 233, 233, 244, 244, 253, 253, 258, 258, 272, 272, 283, 283, 293, 293, 295, 295, 315, 315, 329, 329, 340, 340, 347, 347, 366, 366], "q = (1/2, 0, 1/2)": [39, 39, 48, 48, 49, 49, 58, 58, 60, 60, 68, 68, 68, 68, 82, 82, 85, 85, 92, 92, 95, 95, 111, 111, 111, 111, 116, 116, 130, 130, 134, 134, 146, 146, 171, 171, 190, 190, 203, 203, 203, 203, 205, 205, 205, 205, 212, 212, 214, 214, 217, 217, 225, 225, 230, 230, 239, 239, 241, 241, 246, 246, 260, 260, 260, 260, 266, 266, 281, 281, 290, 290, 293, 293, 320, 320, 323, 323, 333, 333, 351, 351, 369, 369], "q = (0, 0, 1/2)": [40, 40, 48, 48, 52, 52, 55, 55, 56, 56, 68, 68, 73, 73, 79, 79, 80, 80, 96, 96, 98, 98, 109, 109, 111, 111, 116, 116, 130, 130, 134, 134, 147, 147, 170, 170, 190, 190, 202, 202, 204, 204, 205, 205, 206, 206, 212, 212, 215, 215, 215, 215, 225, 225, 230, 230, 238, 238, 243, 243, 246, 246, 260, 260, 260, 260, 266, 266, 281, 281, 290, 290, 293, 293, 320, 320, 323, 323, 333, 333, 350, 350, 371, 371], "q = (0, 1/2, 0)": [45, 45, 45, 45, 54, 54, 58, 58, 66, 66, 70, 70, 76, 76, 79, 79, 85, 85, 88, 88, 90, 90, 109, 109, 113, 113, 119, 119, 130, 130, 137, 137, 149, 149, 158, 158, 197, 197, 199, 199, 208, 208, 214, 214, 218, 218, 220, 220, 221, 221, 224, 224, 226, 226, 227, 227, 228, 228, 237, 237, 239, 239, 247, 247, 268, 268, 273, 273, 288, 288, 289, 289, 305, 305, 321, 321, 333, 333, 333, 333, 350, 350, 358, 358], "q = (1/2, 1/2, 0)": [47, 47, 47, 47, 51, 51, 51, 51, 68, 68, 68, 68, 81, 81, 81, 81, 85, 85, 85, 85, 98, 98, 98, 98, 118, 118, 118, 118, 133, 133, 133, 133, 154, 154, 154, 154, 197, 197, 197, 197, 211, 211, 211, 211, 219, 219, 219, 219, 224, 224, 224, 224, 226, 226, 226, 226, 231, 231, 231, 231, 244, 244, 244, 244, 271, 271, 271, 271, 288, 288, 288, 288, 311, 311, 311, 311, 333, 333, 333, 333, 355, 355, 355, 355], "q = (1/2, 1/2, 1/2)": [51, 51, 51, 51, 58, 58, 58, 58, 62, 62, 62, 62, 79, 79, 79, 79, 88, 88, 88, 88, 93, 93, 93, 93, 120, 120, 120, 120, 129, 129, 129, 129, 156, 156, 156, 156, 197, 197, 197, 197, 204, 204, 204, 204, 213, 213, 213, 213, 221, 221, 221, 221, 227, 227, 227, 227, 238, 238, 238, 238, 246, 246, 246, 246, 269, 269, 269, 269, 288, 288, 288, 288, 309, 309, 309, 309, 326, 326, 326, 326, 357, 357, 357, 357], "q = (0, 1/2, 1/2)": [52, 52, 52, 52, 57, 57, 57, 57, 64, 64, 68, 68, 76, 76, 77, 77, 83, 83, 89, 89, 90, 90, 102, 102, 117, 117, 118, 118, 131, 131, 132, 132, 152, 152, 160, 160, 197, 197, 199, 199, 205, 205, 205, 205, 213, 213, 213, 213, 220, 220, 221, 221, 222, 222, 232, 232, 237, 237, 240, 240, 244, 244, 247, 247, 263, 263, 272, 272, 288, 288, 292, 292, 302, 302, 313, 313, 326, 326, 326, 326, 357, 357, 358, 358]}, "dispersion_cm-1": {"(ζ, 0, 0)": {"ζ = 0": [0, 0, 0, 39, 48, 51, 53, 56, 58, 64, 64, 70, 74, 75, 76, 78, 78, 78, 84, 87, 88, 97, 100, 101, 105, 111, 121, 126, 141, 144, 146, 147, 151, 153, 163, 177, 191, 192, 194, 198, 205, 205, 208, 217, 217, 219, 219, 219, 219, 220, 221, 222, 223, 228, 228, 229, 232, 233, 234, 239, 240, 246, 247, 253, 256, 269, 270, 275, 275, 288, 290, 292, 294, 301, 309, 321, 326, 331, 337, 340, 345, 354, 359, 370], "ζ = 1/4*": [15, 15, 27, 37, 42, 47, 52, 60, 62, 63, 66, 68, 73, 75, 76, 76, 78, 78, 81, 83, 89, 89, 100, 105, 106, 107, 128, 131, 138, 142, 144, 147, 151, 158, 162, 175, 190, 192, 197, 199, 204, 205, 209, 215, 217, 217, 218, 218, 220, 220, 221, 223, 226, 227, 228, 231, 232, 233, 234, 237, 241, 246, 249, 254, 256, 264, 270, 274, 279, 287, 292, 292, 293, 298, 311, 319, 327, 331, 338, 340, 345, 351, 362, 369], "ζ = 1/2": [28, 28, 29, 29, 49, 49, 53, 53, 62, 62, 69, 69, 72, 72, 73, 73, 78, 78, 81, 81, 89, 89, 102, 102, 106, 106, 136, 136, 139, 139, 142, 142, 156, 156, 169, 169, 191, 191, 200, 200, 203, 203, 212, 212, 216, 216, 218, 218, 221, 221, 223, 223, 225, 225, 232, 232, 232, 232, 233, 233, 244, 244, 253, 253, 258, 258, 272, 272, 283, 283, 293, 293, 295, 295, 315, 315, 329, 329, 340, 340, 347, 347, 366, 366]}, "(0, ζ, 0)": {"ζ = 0": [0, 0, 0, 39, 48, 51, 53, 56, 58, 64, 64, 70, 74, 75, 76, 78, 78, 80, 83, 87, 88, 97, 100, 101, 105, 114, 121, 126, 141, 142, 145, 146, 147, 153, 163, 176, 191, 194, 194, 202, 205, 205, 208, 217, 217, 219, 219, 219, 219, 221, 221, 222, 223, 228, 228, 229, 232, 233, 234, 239, 240, 246, 247, 251, 253, 256, 269, 270, 288, 290, 292, 294, 301, 309, 313, 326, 326, 331, 331, 337, 345, 346, 359, 370], "ζ = 1/4*": [25, 25, 48, 50, 50, 54, 55, 57, 59, 63, 63, 70, 71, 75, 75, 76, 81, 86, 86, 86, 87, 100, 104, 106, 107, 116, 118, 120, 137, 139, 142, 145, 147, 148, 157, 171, 193, 196, 197, 200, 207, 208, 209, 217, 217, 217, 219, 219, 220, 222, 222, 222, 224, 226, 229, 229, 232, 232, 233, 237, 240, 242, 244, 253, 259, 264, 269, 270, 289, 290, 291, 293, 300, 308, 316, 324, 329, 331, 332, 337, 347, 348, 356, 366], "ζ = 1/2": [45, 45, 45, 45, 54, 54, 58, 58, 66, 66, 70, 70, 76, 76, 79, 79, 85, 85, 88, 88, 90, 90, 109, 109, 113, 113, 119, 119, 130, 130, 137, 137, 149, 149, 158, 158, 197, 197, 199, 199, 208, 208, 214, 214, 218, 218, 220, 220, 221, 221, 224, 224, 226, 226, 227, 227, 228, 228, 237, 237, 239, 239, 247, 247, 268, 268, 273, 273, 288, 288, 289, 289, 305, 305, 321, 321, 333, 333, 333, 333, 350, 350, 358, 358]}, "(0, 0, ζ)": {"ζ = 0": [0, 0, 0, 39, 48, 51, 53, 56, 58, 64, 64, 71, 74, 75, 76, 78, 78, 78, 83, 87, 88, 98, 100, 101, 105, 111, 121, 126, 141, 142, 145, 146, 147, 157, 166, 176, 191, 192, 194, 198, 202, 205, 205, 208, 217, 217, 219, 219, 219, 219, 221, 222, 223, 228, 228, 229, 232, 233, 234, 237, 240, 246, 247, 253, 256, 269, 270, 270, 275, 288, 290, 292, 294, 301, 313, 326, 326, 327, 331, 339, 346, 359, 368, 370], "ζ = 1/4*": [30, 32, 39, 49, 50, 52, 53, 55, 60, 62, 63, 66, 70, 72, 77, 80, 80, 81, 84, 90, 92, 99, 102, 103, 111, 118, 119, 122, 125, 126, 141, 143, 158, 160, 166, 170, 189, 192, 198, 200, 204, 204, 205, 208, 210, 211, 212, 215, 216, 216, 221, 221, 224, 224, 230, 230, 230, 236, 241, 242, 243, 246, 254, 255, 259, 265, 267, 269, 277, 286, 290, 292, 294, 294, 321, 321, 325, 327, 328, 338, 348, 353, 370, 371], "ζ = 1/2": [40, 40, 48, 48, 52, 52, 55, 55, 56, 56, 68, 68, 73, 73, 79, 79, 80, 80, 96, 96, 98, 98, 109, 109, 111, 111, 116, 116, 130, 130, 134, 134, 147, 147, 170, 170, 190, 190, 202, 202, 204, 204, 205, 205, 206, 206, 212, 212, 215, 215, 215, 215, 225, 225, 230, 230, 238, 238, 243, 243, 246, 246, 260, 260, 260, 260, 266, 266, 281, 281, 290, 290, 293, 293, 320, 320, 323, 323, 333, 333, 350, 350, 371, 371]}}, "density_of_states": {"bin_width_cm-1": 20, "percent_of_modes": [0, 1, 9, 9, 7, 6, 5, 4, 2, 4, 13, 11, 6, 4, 6, 3, 5, 3, 2]}, "mean_frequency_cm-1": 187, "mean_frequency_by_element_cm-1": {"Ho": 102, "Zn": 145, "S": 240}, "debye_temperature_of_the_mean_frequency_K": 359, "widest_gap_cm-1": 12, "branch_groups": [{"branches": 36, "range_cm-1": [0, 177], "kinetic_energy_percent": {"Ho": 61, "Zn": 24, "S": 16}}, {"branches": 48, "range_cm-1": [189, 371], "kinetic_energy_percent": {"S": 88}}], "zero_point_energy_meV_per_atom": 34.8, "vibrational_free_energy_meV_per_atom": {"50 K": 34, "100 K": 30, "200 K": 12, "298 K": -17, "600 K": -148, "1000 K": -381}, "vibrational_entropy_J_per_K_mol_atoms": {"50 K": 4.1, "100 K": 11.3, "200 K": 23.8, "298 K": 32.6, "600 K": 49.3, "1000 K": 61.9}, "isochoric_heat_capacity_J_per_K_mol_atoms": {"50 K": 6.9, "100 K": 14.4, "200 K": 21.0, "298 K": 23.0, "600 K": 24.4, "1000 K": 24.8}, "isochoric_specific_heat_at_298_K_J_per_g_K": 0.307, "mean_on_site_force_constant_N_per_m": {"Ho": 131, "Zn": 106, "S": 119}, "rms_displacement_along_one_axis_at_298_K_Å": {"Ho": 0.094, "Zn": 0.111, "S": 0.096}, "rms_displacement_along_one_axis_at_0_K_Å": {"Ho": 0.036, "Zn": 0.049, "S": 0.052}, "rms_displacement_by_axis_at_298_K_Å": {"Ho": {"a": 0.094, "b": 0.091, "c": 0.097}, "Zn": {"a": 0.122, "b": 0.121, "c": 0.087}, "S": {"a": 0.097, "b": 0.097, "c": 0.094}}}, "structure": {"cell": {"a": 13.429, "b": 7.833, "c": 6.285}, "sites": [["Ho", "4a", 0, 0, 0], ["Ho", "4c", 0.2339, 0.25, 0.4948], ["Zn", "4c", 0.4082, 0.25, 0.9113], ["S", "4c", 0.0696, 0.25, 0.7427], ["S", "4c", 0.4098, 0.25, 0.2741], ["S", "8d", 0.1681, 0.5143, 0.2448]], "relaxed_in": "r²SCAN", "starting_structure": "a calculated one from the Materials Project"}, "ground_state": {"method": "r²SCAN", "program": "our DFT code", "energy_above_hull_meV_per_atom": 16, "magnetic_order_without_4f_moments": "none"}, "notes_on_the_results": {"notes": ["The optical frequencies at Γ are without the shift of the longitudinal modes, which takes none above the highest.", "The zone's boundary is listed only where a wave doubles the cell. The softest mode there has 67% of its kinetic energy on Ho, 22% on S and 11% on Zn, and moves the atoms mostly along b.", "The remaining notes are on the crystal's structure and ground state.", "Learned potentials relaxed some other structures of this formula and put them higher, and DFT didn't calculate them, so one may still be lower."]}, "run_times": {"this_property": ["Our DFT code, r²SCAN single point (28 atoms, 32 k-points): 43 s on 4 vCPUs (AMD EPYC).", "Our DFT code, r²SCAN single point, 114 runs: from 16 s (28 atoms, 32 k-points) to 66 s (56 atoms, 16 k-points) on 16 vCPUs (AMD EPYC), summing to 78 min.", "Our DFT code, r²SCAN DFPT permittivity and Born charges with their ground state (28 atoms, 24 k-points, 192-point k-mesh for the field's response in a reduced basis): 6.0 min on 16 vCPUs (AMD EPYC).", "phonopy, phonon spectrum and thermal properties from given force constants (28 atoms): 4 s on 4 vCPUs (AMD EPYC).", "phonopy, phonon density of states from given force constants (28 atoms): 2 s on 4 vCPUs (AMD EPYC).", "phonopy, phonon dispersion from given force constants (28 atoms): 2 s on 4 vCPUs (AMD EPYC).", "Together these used 22 vCPU-hours."]}}